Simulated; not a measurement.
{"formula": "Ir3InB2", "space_group": "Pmma", "property": "plasma frequency and Fermi velocity", "method": {"name": "r²SCAN", "program": "The DFT code and BoltzTraP2 26.3.1", "known_error": "In our tests on 28 metals, its plasma frequencies missed the measured ones by 13% in the median and were mostly too high, most of all in the magnets Fe and FeSn, at 1.7 and 2.6 times the measured."}, "notes": ["BoltzTraP2 interpolated the bands from 231 irreducible k-points. The sums over the Fermi surface are at 300 K, without spin–orbit coupling. The plasma frequency is Drude's, unscreened. All electrons are taken to have one mean free path λ, which isn't calculated. Correlations that make electrons heavier are left out."], "structure": {"cell": {"a": 5.695, "b": 2.925, "c": 9.212}, "sites": [["Ir", "2a", 0, 0, 0], ["Ir", "4j", 0.0025, 0.5, 0.2718], ["In", "2e", 0.25, 0, 0.5093], ["B", "2e", 0.25, 0, 0.1944], ["B", "2f", 0.25, 0.5, 0.8965]], "relaxed_in": "r²SCAN", "starting_structure": "a calculated one from the Alexandria database"}, "values": {"plasma_frequency_eV": 4.17, "rms_fermi_velocity_1e5_m_per_s": 5.46, "resistivity_times_mean_free_path_1e-16_ohm_m2": 16.5, "lowest_plasma_frequency_eV": 2.63, "highest_plasma_frequency_eV": 5.24, "resistivity_times_mean_free_path_along_best_axis_1e-16_ohm_m2": 10.6, "resistivity_times_mean_free_path_along_worst_axis_1e-16_ohm_m2": 38.8}, "ground_state": {"method": "r²SCAN", "program": "dft", "energy_above_hull_meV_per_atom": 57, "magnetic_order": "none"}, "notes_on_the_results": {"notes": ["The plasma frequency is 5.24 eV along b, 4.21 along c and 2.63 along a, with a root mean square of 4.17. On their own k-mesh, these sums have 0.28 states per eV and atom at the Fermi level.", "The resistivity times λ is 10.6 × 10⁻¹⁶ Ω m² along b, 16.2 along c and 38.8 along a, with a harmonic mean of 16.5."]}, "run_times": {"this_property": ["r²SCAN single point with band energies, 3 runs (12 atoms, 270 k-points): from 8 s (bands at 99 k-points) to 15 s (bands at 320 k-points) on 16 vCPUs (AMD EPYC), summing to 35 s.", "BoltzTraP2, band interpolation and Boltzmann transport, 2 runs (12 atoms, 8 bands): 5 s (99 irreducible k-points) and 5 s (231 irreducible k-points) on 4 vCPUs (AMD EPYC).", "Together these used 10 vCPU-minutes."]}}